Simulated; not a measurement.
{"formula": "Sr3Ir4Sn4", "space_group": "I-43m", "property": "surface energy and work function", "of": {"face": "(1 0 0)", "terminations": ["half a plane of Sr, with 2 Ir at 1.01 Å beneath it as cut", "half a plane of Sr, with 2 Ir at 1.01 Å beneath it as cut"]}, "method": {"name": "r²SCAN on a slab", "program": "dft", "known_error": "In our r²SCAN tests, work functions were 0.2 eV too low on average and up to 0.7 (37 faces of 16 crystals), and five elements' mean surface energies within 21% of measurement; compounds' are untested."}, "notes": ["The surface stress is rough: in our test on one face of a metal, it went from 0.8 to 1.9 N/m with the mesh and the thickness.", "The cut leaves half of one plane on each side, and a face that ends in a whole plane can have very different values.", "The slab's two sides end in the same planes, but their atoms may lie differently, so its energy and stress are their means, and any pair of numbers has one for each.", "The slab is bare and stoichiometric. A learned potential (PET-OMat) chose its cut and starting positions, from which r²SCAN relaxed it, with its middle held. A reconstruction may have been missed, and no other thickness was tried.", "The values leave out spin–orbit coupling."], "values": {"mean_surface_energy_J_per_m2": 1.2, "work_function_eV": [2.47, 2.62], "mean_tensile_surface_stress_averaged_over_directions_N_per_m": 0.2, "outer_atoms_move_out_from_slab_middle_A": [{"Sr": -0.27}, {"Sr": {"least": -0.36, "greatest": -0.22}}]}, "structure": {"cell": {"a": 8.113}, "sites": [["Sr", "6b", 0, 0.5, 0.5], ["Ir", "8c", 0.1248, 0.1248, 0.1248], ["Sn", "8c", 0.3074, 0.3074, 0.3074]], "relaxed_in": "r²SCAN", "starting_structure": "a calculated one from the Materials Project", "slab": {"atoms": 66, "thickness_A": 12.2, "surface_cell": {"a": 8.11, "b": 16.23, "gamma": 90.0}}}, "ground_state": {"method": "r²SCAN", "program": "dft", "energy_above_hull_meV_per_atom": 0, "magnetic_order": "none"}, "notes_on_the_results": {"notes": ["The cut breaks 18.2 Sr–Sn (3.33 to 3.86 Å), 9.1 Sr–Ir (3.36 Å), 7.6 Sr–Sr (4.06 Å), 6.1 Ir–Ir (2.86 Å) and 6.1 Ir–Sn (2.69 Å) bonds per nm², for the two new faces together.", "Another cut of this face gives 1.28 J/m², as the mean of its two sides."]}, "run_times": {"this_property": ["The learned potential PET-OMat, first guess at the structure, which DFT may not use (11 atoms): 8 s on 4 vCPUs (Intel Xeon).", "The learned potential PET-OMat, screening and relaxations of candidate slabs, 3 runs (at most 112 atoms): from 39 s (1 face) to 3.2 min (8 faces) on 16 vCPUs, summing to 4.8 min.", "r²SCAN relaxation in a fixed cell, 6 runs (cell with vacuum): from 44 s (22 atoms, 36 k-points, 5 steps) to 5.0 min (66 atoms, 15 k-points, 5 steps) on 16 vCPUs (AMD EPYC), summing to 15 min.", "r²SCAN single point, 7 runs: from 43 s (22 atoms, 64 k-points, cell with vacuum) to 4.2 min (66 atoms, 28 k-points, cell with vacuum) on 16 vCPUs (AMD EPYC), summing to 13 min.", "r²SCAN single point, 3 runs (11 atoms): from 2.0 min (800 k-points) to 2.3 min (768 k-points) on 4 vCPUs (AMD EPYC), summing to 6.5 min.", "Together these used 9.2 vCPU-hours.", "These runs were for 6 cuts of its faces together."]}}